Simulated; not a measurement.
{"formula": "CoNi3Si4", "space_group": "P2_1/m", "property": "pair of antisites", "of": {"defect": "Co and Ni on each other's sites", "charge": 0}, "method": {"name": "r²SCAN supercell, relaxed in a fixed cell", "program": "dft", "known_error": "It wasn't checked against measurement; in seven tests a larger cell changed it by up to 0.34 eV, and may change it by more where the two atoms aren't neighbours or leave their sites."}, "notes": ["Two nearby atoms of unlike elements, from among Co, Ni and Si, were exchanged in a supercell of 96 atoms that repeats every 10.2 Å, and all atoms were relaxed in the fixed cell.", "An element's sites are numbered in the order in which the structure lists them.", "The remaining notes are on the crystal's structure and ground state.", "r²SCAN puts the magnetic metals Cr, Fe and Co too low in energy beside many of their compounds, so one that has been made can seem unstable, most of all where that element is among its competing phases."], "structure": {"cell": {"a": 5.123, "b": 3.259, "c": 11.304, "beta": 90.16}, "sites": [["Co", "2e", 0.0051, 0.25, 0.1546], ["Ni", "2e", 0.0079, 0.25, 0.654], ["Ni", "2e", 0.506, 0.25, 0.0947], ["Ni", "2e", 0.507, 0.25, 0.5963], ["Si", "2e", 0.1712, 0.25, 0.9612], ["Si", "2e", 0.1805, 0.25, 0.4609], ["Si", "2e", 0.6812, 0.25, 0.2866], ["Si", "2e", 0.691, 0.25, 0.7926]], "relaxed_in": "r²SCAN", "starting_structure": "an ordered model of a disordered alloy, made by putting other elements into a structure from the Materials Project or the Crystallography Open Database and relaxing it with the learned potential PET-OMat"}, "values": {"energy_to_exchange_two_nearby_atoms_eV": -0.03}, "ground_state": {"method": "r²SCAN", "program": "dft", "energy_above_hull_meV_per_atom": 9, "magnetic_order": "none"}, "notes_on_the_results": {"notes": ["The cheapest pair is Co–Ni3 (4.18 Å), whose exchange takes −0.03 eV. Since that is below zero, the crystal is lower with some atoms exchanged than in this order.", "The mean distance to the atoms that were nearest to each site goes from 2.30 to 2.34 Å with Ni on Co's site (6 Si) and from 2.34 to 2.30 Å with Co on Ni3's site (6 Si).", "A learned potential (PET-OMat) gave DFT its first guesses, and found no other low minimum by pushing the atoms around this pair, leaving aside any in which it goes back. Also relaxed: Co–Ni3 (4.10 Å), at the same energy; Co–Ni1 (2.71 Å), 0.01 eV higher; Co–Ni2 (2.64 Å), 0.04 eV higher; Co–Ni2 (2.66 Å), 0.04 eV higher. Further pairs were relaxed only with that potential, which puts Ni3–Si2 (2.26 Å), Ni1–Si4 (2.26 Å), Ni1–Si2 (2.36 Å) and 17 more higher, though it can misrank them."]}, "run_times": {"this_property": ["The learned potential PET-OMat, relaxations of a supercell with an antisite pair (96 atoms, 25 defect positions): 81 s on 16 vCPUs (Intel Xeon).", "r²SCAN relaxation in a fixed cell, 6 runs (96 atoms, 3×3×3 k-mesh, 4 steps): 2.0 to 3.5 min each on 16 vCPUs (AMD EPYC), summing to 17 min.", "r²SCAN single point, 16 runs: from 29 s (16 atoms, 864 k-points) to 12 min (96 atoms, 144 k-points) on 16 vCPUs (AMD EPYC), summing to 97 min.", "r²SCAN single point (16 atoms, 162 k-points): 15 s on 4 vCPUs (AMD EPYC).", "Together these used 31 vCPU-hours.", "Its runs, timed or not, include those on the perfect crystal."]}}